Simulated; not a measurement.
{"formula": "TlPuVCl6", "space_group": "P-31c", "property": "magnetic ground state among collinear orders", "method": {"name": "r²SCAN+U+rVV10 (U = 1 eV on V)", "program": "dft", "known_error": "On oxides and halides with a U in our tests, it told rightly whether a magnet has a net moment or is an antiferromagnet in 158 of 184, missed measured ordered moments by 0.3 μB on average, and gave an order to 10 of 11 that really have none."}, "notes": ["The moments are spins alone, and a site's is that within a sphere whose radius is about 0.4 of its atom's shortest bond.", "The values with spin–orbit coupling rest on a further run, with no atom moved and the spins started along c. All the others leave it out. A small change in an actinide's spin doesn't show that the coupling matters little.", "A partly filled 5f shell has several states in r²SCAN, and a calculation can end in one that is up to 0.1 eV per atom above the lowest, with another gap and another ranking of the magnetic orders.", "The moments on plutonium are the spins alone, without the orbital moment, which opposes the spin and is usually as large or larger. The real moments on plutonium, and their order, may be quite different, or they may vanish. With five 5f electrons plutonium's real moment is about 1 μB at most, and with six it is zero, so a larger spin here doesn't mean a larger real moment.", "r²SCAN puts the filled 5f levels of plutonium too high and the empty ones too low, so the real gap may be much wider than r²SCAN's, as it was by 1.5 to 2 eV in our tests of three dioxides.", "With spin–orbit coupling a gap in r²SCAN+U+rVV10 is usually too narrow, so it needn't be nearer the real one than the gap without."], "caution": "Some of these results are doubtful; see the notes after them.", "structure": {"cell": {"a": 6.801, "c": 13.46}, "sites": [["Tl", "2b", 0, 0, 0], ["Pu", "2c", "1/3", "2/3", 0.25], ["V", "2d", "2/3", "1/3", 0.25], ["Cl", "12i", 0.0255, 0.3802, 0.641]], "relaxed_in": "r²SCAN+U+rVV10 (U = 1 eV on V)", "starting_structure": "a calculated one from the Alexandria database"}, "values": {"magnetic_order": "antiferromagnetic", "kind_of_order_is_decided_in_this_method": true, "net_moment_μB_per_formula_unit": 0.0, "site_moments_μB": {"Pu": [4.72, -4.72], "V": [2.48, -2.48]}, "with_spin_orbit": {"sizes_of_spin_moments_μB": {"Pu": 4.56, "V": 2.48}}, "without_it_on_the_same_k_points": {"sizes_of_spin_moments_μB": {"Pu": 4.72, "V": 2.48}}, "list_of_orders_from_another_structure_or_filling": [{"order": "spins opposed in 1/3 of the Pu–V pairs at 3.87 Å and all at 6.93 Å", "energy_meV_per_magnetic_atom": -31}, {"order": "the ground state's order (spins opposed in 1/3 of the Pu–V pairs at 3.87 Å and none at 6.93 Å)", "energy_meV_per_magnetic_atom": -31}, {"order": "spins opposed in 1/3 of the Pu–V pairs at 3.87 Å and half at 6.93 Å", "energy_meV_per_magnetic_atom": -31}, {"order": "spins opposed in 2/3 of the Pu–V pairs at 3.87 Å and all at 6.93 Å", "energy_meV_per_magnetic_atom": -24}, {"order": "parallel spins", "energy_meV_per_magnetic_atom": 0}, {"order": "Pu opposed to V (spins opposed in all of the Pu–V pairs at 3.87 Å and all at 6.93 Å)", "energy_meV_per_magnetic_atom": 112}]}, "ground_state": {"method": "r²SCAN+U+rVV10", "program": "dft", "energy_above_hull_meV_per_atom": 66}, "notes_on_the_results": {"notes": ["By their coarse meshes of k-points, the list's energies can be several meV off.", "The runs in the list of orders had another structure, spin state or filling of the orbitals than the ground state, so their energies don't measure the coupling of its spins.", "Spins are opposed in 1/3 of the Pu–V pairs at 3.93 Å. The spins form (100) layers 2.0 to 3.9 Å apart, two up and two down.", "This is the lowest state found from 13 collinear starts. The list's distances and energies, per Pu or V atom, are from rougher runs with fewer k-points, on the structure to which parallel spins first relaxed. With the two compared states relaxed and with the full k-points, this state lies 11.8 meV per Pu or V atom below parallel spins. The order that is lowest in the list ends 0.1 meV per Pu or V atom above this one. The list leaves out further states, from −24 up. In the list, the state at +112 is a metal.", "Parallel spins gain 36 meV per Pu or V atom by a distortion that changes the crystal's symmetry, to which an opposed order led, and the comparison allows for that. Much of that gain may come from another filling of the f orbitals, and not from the atoms' moves.", "In its magnetic order, a distortion strains the crystal by up to 0.7% and shifts atoms by up to 0.03 Å, which is averaged out in the structure that is given.", "The ground state's band edges weren't searched for again with spin–orbit coupling, so its gap with that may be too wide."]}}